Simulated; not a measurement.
{"material": "amorphous Si₆₂Al₃₈ oxide", "family": "silicate glasses and oxynitrides", "design": {"base": "Si", "second": "Al", "second_percent": 38, "third": null, "third_percent": 0, "fourth": null, "fourth_percent": 0, "nitrogen": 0}, "nominal_atomic_percent": {"Al": 13.52, "O": 64.41, "Si": 22.06}, "method": "One cell of this glass, which learned potentials quenched from the melt and DFT then relaxed. One cell's values scatter about the glass's. Springs kept the hot anions from pairing. So fast a quench leaves more disorder than a real glass has, and the composition may really crystallise or unmix. VASP then calculated the cells in r²SCAN+rVV10 at one k-point, without spin. A cell counts as relaxed if no force is over 0.15 eV/Å. A learned potential proposes how the ions follow a strain or a field, and directions in which it slides are pinned. That can leave one cell's modulus a fifth too high. The moduli are Voigt's averages, an upper bound. Neighbours are counted within 1.32 times the cation's usual distance to its three nearest anions, and their means are over the cations. The mean bond length averages each kind of bond's median. The formation energy is from the elements' crystals and molecules, whose runs had their own cutoff and k-meshes, with no correction. The electrons' responses are plain r²SCAN's. The spectrum is of independent electrons on a finer mesh, with the empty bands raised by HSE06's shift. Tauc's line is fitted where α is 30,000 to 200,000 per cm, and no gap is given where it ends well below the cells' lowest transitions. The index is at 633 nm, from ε∞ in a finite field, with that spectrum's dispersion.", "check_against_measurements": {"summary": "Against measurements on dense films and bulk glasses of oxides and oxynitrides, this method's mean error, and its root-mean-square error in a change, were: density 1% low and 5% (45 cases); Young's modulus 18% low and 21% (29 cases); index 1% high and 3% (34 cases); dielectric constant κ 3% low and 37% (76 cases); Tauc gap 13% low and 23% (31 cases, and 1 with no value). Over amorphous materials of all sorts, they were 1% high and 2% for 50 bond lengths, and 1% high and 13% for 53 coordination numbers. No formation energy or thermal conductivity was compared.", "properties": {"density": {"bar": "met", "least_change_taken_as_resolved": "12%"}, "Young's modulus": {"bar": "missed, with an error in a change of 21% (23% among films), against a bar of 11% and 64% for predicting no change", "least_change_taken_as_resolved": "26%"}, "refractive index": {"bar": "missed, with an error in a change of 4.1% among films, against a bar of 3.5% and 19% for predicting no change", "least_change_taken_as_resolved": "7%"}, "dielectric constant κ": {"bar": "missed, with an error in a change of 37% (45% among films), against a bar of 15% and 90% for predicting no change", "least_change_taken_as_resolved": "57%"}, "Tauc gap": {"bar": "missed, with an error in a change of 23%, against a bar of 9% and 39% for predicting no change", "least_change_taken_as_resolved": "26%"}, "mean bond length": {"bar": "missed, with an error in a change of 2.7% among films, against a bar of 2% and 22% for predicting no change", "least_change_taken_as_resolved": "4%"}, "mean coordination number": {"bar": "missed, with an error in a change of 13% (15% among films), against a bar of 10% and 69% for predicting no change", "least_change_taken_as_resolved": "17%"}}}, "atoms_in_the_cell": {"Al": 14, "O": 67, "Si": 23}, "density_g_per_cm3": 2.372, "youngs_modulus_gpa": 79.777, "mean_coordination": 4.108, "mean_bond_length_angstrom": 1.667, "formation_energy_ev_per_atom": -3.013, "static_dielectric_constant": 5.009, "refractive_index": 1.506, "tauc_gap_ev": 6.579, "bulk_modulus_gpa": 51.712, "shear_modulus_gpa": 32.094, "electronic_dielectric_constant": 2.242, "hse06_gap_between_levels_at_gamma_ev": 6.122, "failures": [], "structure_from_the_learned_potential": {"cubic_cell_side_angstrom": 11.382, "positions_angstrom": {"Al": [[0.721, 4.808, 4.762], [0.332, 7.459, 5.324], [11.32, 9.863, 11.072], [7.042, 3.539, 6.917], [8.936, 7.986, 11.069], [8.902, 8.996, 4.761], [5.743, 7.921, 9.417], [9.873, 10.172, 7.442], [2.139, 6.709, 7.325], [0.874, 1.845, 6.079], [9.748, 1.849, 2.173], [0.184, 4.735, 7.402], [7.173, 3.234, 10.207], [5.815, 9.274, 6.164]], "O": [[6.089, 3.607, 3.249], [1.871, 4.021, 3.769], [3.958, 3.576, 5.311], [1.999, 8.885, 10.82], [2.185, 1.672, 4.987], [7.938, 5.4, 3.614], [6.359, 10.856, 6.122], [1.758, 6.179, 11.01], [2.191, 10.705, 6.174], [0.899, 0.945, 7.789], [8.636, 9.681, 3.237], [1.579, 7.861, 1.684], [10.737, 10.255, 1.283], [1.356, 3.639, 10.647], [0.782, 3.565, 6.311], [8.117, 1.051, 4.917], [4.215, 9.019, 5.656], [2.565, 10.403, 8.732], [9.111, 3.046, 3.201], [1.207, 6.708, 3.963], [9.01, 6.652, 0.829], [10.133, 7.918, 5.147], [6.401, 1.99, 6.698], [10.41, 4.876, 4.507], [8.497, 0.54, 1.444], [8.182, 3.902, 5.68], [2.733, 7.706, 8.607], [5.836, 8.558, 1.64], [5.543, 3.536, 9.83], [9.718, 0.297, 8.304], [10.854, 2.301, 0.914], [4.525, 9.046, 9.887], [6.248, 8.387, 7.734], [7.413, 1.607, 10.695], [5.598, 5.581, 4.919], [5.669, 1.159, 4.228], [7.395, 8.393, 5.603], [10.367, 8.625, 10.401], [8.4, 9.386, 0.86], [3.434, 4.766, 9.378], [0.661, 6.017, 6.285], [7.882, 4.228, 0.054], [10.057, 0.38, 3.229], [5.743, 6.028, 2.273], [0.174, 9.787, 7.633], [7.756, 3.96, 8.559], [5.414, 4.491, 7.336], [10.773, 2.381, 9.622], [10.021, 4.83, 7.959], [6.314, 10.791, 0.322], [3.79, 2.381, 2.951], [6.021, 1.608, 1.626], [2.1, 9.19, 3.954], [10.438, 4.612, 11.108], [0.258, 11.296, 10.152], [7.051, 8.331, 10.6], [9.532, 10.445, 5.667], [10.711, 1.37, 5.555], [3.429, 5.928, 6.491], [1.754, 8.154, 6.201], [3.908, 7.205, 0.568], [1.255, 5.459, 8.568], [5.607, 6.22, 9.34], [3.759, 7.427, 3.113], [7.916, 6.337, 7.359], [8.721, 6.162, 9.84], [8.87, 8.807, 7.81]], "Si": [[9.612, 0.51, 4.834], [9.309, 10.457, 1.998], [2.169, 7.75, 3.178], [7.026, 0.836, 0.638], [6.354, 5.163, 3.512], [2.667, 9.321, 5.481], [2.323, 7.495, 0.312], [1.964, 4.972, 9.963], [2.909, 2.883, 4.232], [1.45, 10.73, 7.617], [4.998, 4.779, 9.03], [2.992, 9.026, 9.448], [8.644, 5.36, 8.43], [4.519, 4.928, 5.951], [5.395, 2.177, 3.007], [7.747, 7.915, 7.161], [10.996, 0.887, 9.055], [4.842, 7.295, 1.908], [9.007, 5.34, 11.313], [8.946, 4.26, 4.276], [6.617, 0.929, 5.527], [6.784, 9.286, 0.557], [11.196, 3.183, 11.005]]}}, "structure_relaxed_by_dft": {"cubic_cell_side_angstrom": 11.364, "positions_angstrom": {"Al": [[0.735, 4.827, 4.75], [0.324, 7.454, 5.335], [11.355, 9.816, 11.047], [7.035, 3.53, 6.913], [8.932, 7.977, 11.026], [8.88, 8.977, 4.746], [5.732, 7.915, 9.4], [9.844, 10.149, 7.436], [2.13, 6.699, 7.325], [0.879, 1.843, 6.064], [9.727, 1.836, 2.177], [0.186, 4.723, 7.389], [7.167, 3.233, 10.197], [5.799, 9.25, 6.149]], "O": [[6.097, 3.603, 3.267], [1.89, 4.042, 3.759], [3.965, 3.565, 5.306], [1.964, 8.877, 10.804], [2.18, 1.673, 4.958], [7.935, 5.41, 3.611], [6.348, 10.828, 6.112], [1.735, 6.163, 10.995], [2.173, 10.7, 6.16], [0.883, 0.952, 7.78], [8.623, 9.663, 3.221], [1.554, 7.84, 1.686], [10.747, 10.214, 1.276], [1.358, 3.62, 10.631], [0.796, 3.563, 6.295], [8.102, 1.046, 4.906], [4.2, 9.007, 5.636], [2.559, 10.392, 8.714], [9.08, 3.04, 3.191], [1.201, 6.692, 3.975], [9.001, 6.663, 0.831], [10.103, 7.898, 5.155], [6.383, 1.986, 6.689], [10.404, 4.855, 4.498], [8.5, 0.537, 1.438], [8.162, 3.9, 5.671], [2.73, 7.693, 8.606], [5.831, 8.538, 1.632], [5.535, 3.522, 9.821], [9.682, 0.287, 8.306], [10.838, 2.298, 0.929], [4.517, 9.041, 9.886], [6.222, 8.361, 7.711], [7.428, 1.603, 10.662], [5.589, 5.592, 4.913], [5.659, 1.149, 4.212], [7.371, 8.373, 5.579], [10.368, 8.609, 10.364], [8.398, 9.375, 0.845], [3.433, 4.759, 9.367], [0.656, 6.013, 6.284], [7.864, 4.231, 0.062], [10.049, 0.375, 3.227], [5.723, 6.007, 2.262], [0.164, 9.773, 7.619], [7.739, 3.957, 8.553], [5.412, 4.487, 7.328], [10.742, 2.373, 9.618], [10.009, 4.813, 7.954], [6.31, 10.778, 0.329], [3.799, 2.394, 2.929], [6.044, 1.628, 1.616], [2.069, 9.179, 3.948], [10.421, 4.607, 11.091], [0.266, 11.266, 10.132], [7.05, 8.321, 10.569], [9.509, 10.42, 5.66], [10.695, 1.366, 5.554], [3.416, 5.918, 6.484], [1.747, 8.147, 6.204], [3.886, 7.199, 0.56], [1.258, 5.443, 8.553], [5.607, 6.211, 9.336], [3.744, 7.423, 3.104], [7.901, 6.316, 7.337], [8.709, 6.164, 9.827], [8.839, 8.788, 7.798]], "Si": [[9.598, 0.504, 4.831], [9.313, 10.426, 1.979], [2.153, 7.737, 3.177], [7.034, 0.838, 0.627], [6.348, 5.165, 3.51], [2.651, 9.315, 5.472], [2.298, 7.48, 0.313], [1.961, 4.958, 9.949], [2.916, 2.888, 4.216], [1.439, 10.721, 7.607], [4.996, 4.771, 9.018], [2.983, 9.02, 9.44], [8.633, 5.352, 8.419], [4.515, 4.926, 5.944], [5.403, 2.179, 2.997], [7.724, 7.892, 7.137], [10.967, 0.878, 9.05], [4.826, 7.28, 1.897], [8.995, 5.343, 11.306], [8.933, 4.256, 4.269], [6.602, 0.922, 5.518], [6.781, 9.269, 0.551], [11.177, 3.176, 10.997]]}}, "run_times": ["melt and quench on the learned potential PET-MAD-S 1.6, 2 runs (101 atoms): 3,307 to 3,477 s each on 4 vCPUs (Intel Xeon).", "r²SCAN+rVV10 relaxation in VASP, 6 runs (101 to 104 atoms): 193 to 705 s each on 16 vCPUs (AMD EPYC).", "r²SCAN response to a field in VASP, 4 runs (101 to 104 atoms): 672 to 1,822 s each on 16 vCPUs (AMD EPYC, Intel Xeon).", "r²SCAN response to a field in VASP (again, by damped steps, as the Born charges had missed their sum rule), 3 runs (101 to 104 atoms): 1,246 to 2,626 s each on 16 vCPUs (AMD EPYC, Intel Xeon).", "r²SCAN+rVV10 force constants in VASP, 4 runs (101 to 104 atoms): 459 to 952 s each on 16 vCPUs (AMD EPYC).", "r²SCAN+rVV10 elastic constants in VASP, 6 runs (101 to 104 atoms): 688 to 1,533 s each on 16 vCPUs (AMD EPYC).", "HSE06 levels in VASP, 4 runs (101 to 104 atoms): 104 to 144 s each on 16 vCPUs (AMD EPYC, Intel Xeon).", "r²SCAN optical spectrum in VASP, 4 runs (101 to 104 atoms): 333 to 836 s each on 16 vCPUs (AMD EPYC, Intel Xeon).", "melt and quench on the learned potential PET-MAD-S 1.6 (with VASP's single points, to correct its pressure), 4 runs (104 atoms): 5,694 to 7,646 s each on 4 vCPUs (AMD EPYC)."]}